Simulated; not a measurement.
{"formula": "Ge4Se3S", "space_group": "P-1", "property": "a dopant's or impurity's charge states, levels and formation energy", "of": {"defect": "Zn on Ge's site", "site": ["Ge", "2i", 0.2437, 0.8702, 0.3798]}, "series": ["Guests on Ge's site in Ge4Se3S (P-1)", "Zn on Ge's site in different crystals"], "results": {"r²SCAN+rVV10": {"method": {"name": "r²SCAN+rVV10 supercell at one k-point, searched from several starting structures in PBEsol, corrected for its size, and set against HSE06's band edges, with the energies of the states that are stable or nearly so from a larger supercell of 144 atoms at four k-points", "program": "VASP 6.6.1 for the supercells and the alignment of the band edges, and our DFT code for the host's permittivities, gap in HSE06 and competing phases, with our own scripts for the search, the relaxations and the size correction", "known_error": "As it's run here, against 16 measured levels of s and p elements on a site (12 in Si or Ge), this method was 0.09 eV off on average, or 7% of the gap (34% at worst), where guessing mid-gap is 31% off. That passed our mark. It gave no value for 2 more. The tests of the method as it's run here weren't blind: the calculation, and our rules for which values count, were refined after results on those cases had been seen, though nothing was fitted to them. Formation energies were checked only for 8 interstitial 3d metals in Si, and were 0.43 eV (16%) from measured ones on average, and mostly too low.", "formation_energies": "They are VASP's, all lowered by 0.02 eV, which is our DFT code's difference from it on single points at a charge of 0, each with its own elements. That is because VASP's PAW files here are lighter."}, "values": {"host_band_gap_in_HSE06_eV": 1.46, "stable_charges": [0, -2], "transition_levels": [{"charges": "0/-2", "above_valence_band_eV": 1.17, "below_conduction_band_eV": 0.28}], "formation_energy_with_fermi_level_at_valence_band_top_eV": {"0": 0.92, "-1": 2.5, "-2": 3.27}, "formation_energy_with_fermi_level_in_mid_gap_eV": 0.92, "growth_for_these_energies": {"favours_the_defect": "most", "chemical_potentials_from_elements_at_0_K_eV": {"Zn": -1.35, "Ge": 0.0}, "in_equilibrium_with": ["the phases into which the crystal would decompose, in its place", "elemental Ge", "solid GeS₂ from the Materials Project", "solid ZnS from the Materials Project"]}}, "bader_charges": {"method": "Bader's partition of r²SCAN+rVV10's density in our DFT code, on VASP's structures and spins, in units of e. They are usually much smaller than formal charges.", "by_the_cell's_charge": {"0": {"guest": 0.82, "atom_that_it_replaces": 0.75, "nearest_neighbours": [{"element": "Se", "count": 2, "mean_charge": -0.71, "in_the_perfect_crystal": -0.68}, {"element": "S", "count": 1, "mean_charge": -0.88, "in_the_perfect_crystal": -0.86}]}, "−2": {"guest": 0.5, "atom_that_it_replaces": 0.75, "nearest_neighbours": [{"element": "Ge", "count": 2, "mean_charge": 0.56, "in_the_perfect_crystal": 0.74}, {"element": "Se", "count": 2, "mean_charge": -0.75, "in_the_perfect_crystal": -0.68}, {"element": "S", "count": 1, "mean_charge": -0.92, "in_the_perfect_crystal": -0.86}]}}}, "second_code": {"method": "Our DFT code repeated the stable states in r²SCAN+rVV10 as single points on VASP's structures and spins, with its own PAW files and its own energies of the elements. It then searched each for a lower electronic state, with the spin free and the atoms held. The structures, the band edges, any change in a larger supercell and any hydrogen-like estimate are taken from the first calculation, so those aren't checked.", "levels_above_valence_band": {"(0/−2)": {"VASP_eV": 1.17, "dft_eV": 1.2, "difference_as_percent_of_the_gap": 2.0}}, "formation_energy_from_the_elements_in_mid_gap": {"VASP_eV": -0.41, "dft_eV": -0.43, "difference_as_percent": -5.1}, "search_by_charge": {"0": "It found no state more than 0.05 eV lower.", "−2": "It found no state more than 0.05 eV lower."}}}, "HSE06": {"method": {"name": "HSE06 supercell at one k-point, with the atoms relaxed from where r²SCAN+rVV10 left them after a search in PBEsol, and corrected for its size, with r²SCAN+rVV10's changes of energy in a larger supercell of 144 atoms at four k-points", "program": "Our DFT code, after the semilocal runs in VASP 6.6.1, with our own scripts for the search, the relaxations and the size correction", "known_error": "As it's run here, against 18 measured levels of s and p elements on a site (13 in Si or Ge), this method was 0.08 eV off on average, or 9% of the gap (36% at worst), and mostly too high, where guessing mid-gap is 32% off. That passed our mark. The tests of the method as it's run here weren't blind: the calculation, and our rules for which values count, were refined after results on those cases had been seen, though nothing was fitted to them."}, "values": {"host_band_gap_eV": 1.47, "stable_charges": [0, -2], "transition_levels": [{"charges": "0/-2", "above_valence_band_eV": 1.29, "below_conduction_band_eV": 0.17}]}}, "DD-RSH-CAM": {"method": {"name": "DD-RSH-CAM supercell at one k-point, with the atoms relaxed from where r²SCAN+rVV10 left them after a search in PBEsol, and corrected for its size, with r²SCAN+rVV10's changes of energy in a larger supercell of 144 atoms at four k-points", "program": "Our DFT code, after the semilocal runs in VASP 6.6.1, with our own scripts for the search, the relaxations and the size correction", "known_error": "As it's run here, against 16 measured levels of s and p elements on a site (13 in Si or Ge), this method was 0.10 eV off on average, or 10% of the gap (42% at worst), and mostly too high, where guessing mid-gap is 31% off. That passed our mark. It gave no value for 2 more. The tests of the method as it's run here weren't blind: the calculation, and our rules for which values count, were refined after results on those cases had been seen, though nothing was fitted to them."}, "values": {"host_band_gap_eV": 1.41, "stable_charges": [0, -2], "transition_levels": [{"charges": "0/-2", "above_valence_band_eV": 1.24, "below_conduction_band_eV": 0.17}]}}}, "formation_energy_from_the_elements_in_mid_gap": {"about": "The guest comes from its element at 0 K, and any atom that it replaces returns to its own, so no compound limits their chemical potentials. The Fermi level is in the middle of HSE06's gap, and each method has its own lowest charge there. The elements have r²SCAN's structures and magnetic orders in each method, but for weak moments and moves worth under 0.05 eV, and any change that r²SCAN found in a larger supercell is added in each. Unless it's noted otherwise, the r²SCAN and rev-vdW-DF2 values are VASP's, shifted by our DFT code's difference from it on single points in r²SCAN. The HSE06 value comes from the same code and supercells as its levels, with no dispersion forces. The rev-vdW-DF2 value comes from single points in VASP on r²SCAN's structures and spins, at each charge within 0.5 eV of the lowest in r²SCAN. HSE06's and rev-vdW-DF2's formation energies haven't been checked against measurements.", "r²SCAN+rVV10": {"program": "VASP, shifted towards our DFT code", "charge": 0, "energy_eV": -0.43}, "HSE06": {"program": "our DFT code", "charge": 0, "energy_eV": -0.57, "by_charge_with_fermi_level_at_valence_band_top_eV": {"0": -0.57, "−2": 2.02}}, "rev-vdW-DF2": {"program": "VASP, shifted towards our DFT code", "charge": 0, "energy_eV": -0.08}, "agreement": {"on_the_sign": "too near zero to tell", "spread_eV": 0.49, "spread_as_percent_of_the_mean_size": 136}}, "explaining_quantities": {"about": "These are for the first supercell, and the charges that came out stable, except those whose energy is only an estimate. Each functional relaxes from the last one's structure, and stops once it's predicted to gain under 8 meV more (16 in r²SCAN, after its first step), so distances may be a few hundredths of an Å off its own minimum, or still the last one's. One k-point can split bonds that should be equal, by as much as 6% for a soft centre in a narrow gap, and so a splitting of that size doesn't show a real distortion. A guest's move off its site may be false too. Orbitals are Kohn–Sham ones at the supercell's one k-point, which misses the band edges, and count from that functional's own valence-band top with no correction for the cell's charge, so they aren't transition levels. The nearest atoms needn't all be bonded.", "host_band_edges_on_r²SCAN+rVV10's_structure_with_the_mean_potentials_aligned": {"r²SCAN+rVV10": {"valence_band_top_eV": 0.0, "conduction_band_bottom_eV": 1.1}, "HSE06": {"valence_band_top_eV": -0.16, "conduction_band_bottom_eV": 1.3}}, "host_static_permittivity_in_r²SCAN_principal_values": [17.0, 17.6, 21.9], "r²SCAN+rVV10": {"moments_and_shares": "within VASP's atomic spheres", "nearest_atoms_of_the_replaced_atom_Å": {"S": [2.44], "Se": [2.56, 2.58]}, "by_charge": {"0": {"nearest_atoms_Å": {"S": [2.26], "Se": [2.37, 2.37]}, "guest_off_its_site_Å": 0.82, "largest_move_of_a_host_atom_Å": 0.21, "the_cell's_moment_μB": 0, "highest_filled_orbital": {"eV": -0.16, "percent_on_the_guest": 1}, "lowest_empty_orbital": {"eV": 1.26, "percent_on_the_guest": 0}}, "-2": {"nearest_atoms_Å": {"S": [2.52], "Se": [2.56, 2.77], "Ge": [2.66, 2.86]}, "guest_off_its_site_Å": 0.41, "largest_move_of_a_host_atom_Å": 0.68, "the_cell's_moment_μB": 0, "highest_filled_orbital": {"eV": 0.21, "percent_on_the_guest": 13}, "lowest_empty_orbital": {"eV": 1.27, "percent_on_the_guest": 1}}}}, "HSE06": {"moments_and_shares": "Hirshfeld's and Voronoi's, in our DFT code", "nearest_atoms_of_the_replaced_atom_Å": {"S": [2.43], "Se": [2.56, 2.56]}, "by_charge": {"0": {"nearest_atoms_Å": {"S": [2.27], "Se": [2.39, 2.39]}, "guest_off_its_site_Å": 0.8, "largest_move_of_a_host_atom_Å": 0.23, "the_cell's_moment_μB": 0, "highest_filled_orbital": {"eV": -0.16, "percent_on_the_guest": 1}, "lowest_empty_orbital": {"eV": 1.63, "percent_on_the_guest": 1}}, "-2": {"nearest_atoms_Å": {"S": [2.53], "Se": [2.57, 2.76], "Ge": [2.67, 2.91]}, "guest_off_its_site_Å": 0.38, "largest_move_of_a_host_atom_Å": 0.7, "the_cell's_moment_μB": 0, "highest_filled_orbital": {"eV": 0.25, "percent_on_the_guest": 13}, "lowest_empty_orbital": {"eV": 1.65, "percent_on_the_guest": 1}}}}, "DD-RSH-CAM": {"moments_and_shares": "Hirshfeld's and Voronoi's, in our DFT code", "nearest_atoms_of_the_replaced_atom_Å": {"S": [2.44], "Se": [2.56, 2.57]}, "by_charge": {"0": {"nearest_atoms_Å": {"S": [2.3], "Se": [2.41, 2.42]}, "guest_off_its_site_Å": 0.76, "largest_move_of_a_host_atom_Å": 0.24, "the_cell's_moment_μB": 0, "highest_filled_orbital": {"eV": -0.14, "percent_on_the_guest": 1}, "lowest_empty_orbital": {"eV": 1.58, "percent_on_the_guest": 1}}, "-2": {"nearest_atoms_Å": {"S": [2.54], "Se": [2.58, 2.78], "Ge": [2.71, 2.93]}, "largest_move_of_a_host_atom_Å": 0.68, "the_cell's_moment_μB": 0, "highest_filled_orbital": {"eV": 0.28, "percent_on_the_guest": 14}, "lowest_empty_orbital": {"eV": 1.6, "percent_on_the_guest": 1}}}}}, "structure": {"host": {"relaxed_in": "r²SCAN+rVV10", "relaxed_by": "our DFT code", "cell": {"a": 5.879, "b": 5.879, "c": 11.485, "alpha": 101.76, "beta": 102.22, "gamma": 100.71}, "sites": [["Ge", "2i", 0.1277, 0.246, 0.1248], ["Ge", "2i", 0.2418, 0.616, 0.6208], ["Ge", "2i", 0.2437, 0.8702, 0.3798], ["Ge", "2i", 0.3627, 0.2547, 0.8678], ["Se", "2i", 0.2075, 0.697, 0.1512], ["Se", "2i", 0.2975, 0.8064, 0.8498], ["Se", "2i", 0.3033, 0.2989, 0.3545], ["S", "2i", 0.1889, 0.2112, 0.6502]], "starting_structure": "an ordered model of a disordered alloy, made by putting other elements into a structure from the Materials Project or the Crystallography Open Database and relaxing it with the learned potential PET-OMat"}, "defect_in_r²SCAN+rVV10": {"supercell_vectors_Å": [[-11.759, 0.017, -0.021], [3.539, -2.952, -10.849], [-3.71, -11.548, 0.007]], "the_16_nearest_atoms_from_the_guest_by_charge_Å": {"0": [["S", -2.11, -0.73, 0.35], ["Se", 1.0, -0.74, -2.01], ["Se", 0.4, 2.3, 0.42], ["Ge", -2.53, -0.34, -2.05], ["Ge", -0.07, 2.63, -2.12], ["Ge", -1.93, -3.12, 0.65], ["Se", 1.41, -3.46, 0.34], ["S", -0.97, 0.88, 3.58], ["Se", -2.58, 2.21, -1.83], ["S", 3.83, -0.67, 0.32], ["Ge", 2.92, 2.67, 0.66], ["Ge", 1.01, -3.27, -2.18], ["Ge", 0.0, -2.44, 3.27], ["Ge", 3.51, -0.33, -2.07], ["Ge", -3.02, 2.69, 0.67], ["Ge", 2.5, 0.55, 3.28]], "-2": [["S", -2.38, -0.48, -0.66], ["Se", 0.08, 2.49, -0.61], ["Ge", 0.0, -2.11, 1.61], ["Se", 0.65, -0.48, -2.65], ["Ge", 2.15, 0.45, 1.83], ["S", -1.39, 1.19, 2.59], ["Se", 1.16, -3.35, -0.63], ["Ge", -2.27, -2.84, -0.36], ["S", 3.63, -0.52, -0.66], ["Ge", 2.55, 2.89, -0.32], ["Se", 2.37, -1.95, 2.42], ["Ge", -2.7, -0.18, -3.01], ["Ge", -0.3, 2.71, -3.1], ["Ge", -3.25, 2.83, -0.39], ["Ge", 3.09, -0.16, -3.06], ["Ge", 0.69, -2.9, -3.22]]}}}, "notes": {"on all the methods": ["Charges from +2 to −2 were calculated, in a supercell of 64 atoms whose images lie 11.8 Å apart. There, at one mean-value k-point, away from Γ, VASP relaxed 102 defect structures with PBEsol, and then, with r²SCAN+rVV10, the best at each charge that the defect held. A relaxation stops, often at its first step in the second functional, once it is predicted to gain under 4 meV more in the first or 8 meV in the second (16 after its first step), and that gain is counted. One that runs out of steps may have up to 50 meV left. The size correction (after Kumagai and Oba) uses a static permittivity of 17 to 22 by axis. Of the structures in PBEsol, 36 began from random distortions on the reported site, at charges of 0, −1 and −2, and eight of these came to no usable end. Where PBEsol left other forms near the best there, the lowest few were relaxed in r²SCAN+rVV10 too. Last, four in PBEsol began from the best structure of a nearby charge. That stage found no clearly lower state that is counted. Since the first supercell's size can decide between close structures, two more of them, at charges of 0 and −2, were relaxed in r²SCAN+rVV10 in a larger one too. No clearly lower state came of that. Each of three sites of Ge had its own search through the charges. The numbers here are for the site Ge3, on which the defect costs least in r²SCAN+rVV10, to within 0.1 eV, in mid-gap. Of the four sites that Ge has, only three were calculated.", "That near the conduction-band bottom, and at so high a charge, (0/−2) may not lie in the gap at all, given the error of the correction for the cell's size.", "The levels on the other sites are only for information, and are from r²SCAN+rVV10's energies in the first supercell, counted from HSE06's valence-band top. On Ge2 it costs 0.02 eV less in mid-gap, and has (0/−2) at 1.15 eV. On Ge1 it costs 0.02 eV more in mid-gap, and has (0/−2) at 1.22 eV.", "An electron that might trap itself beside it wasn't sought.", "Only the nearest neighbours are listed, so longer bonds may be left out.", "An element's sites are numbered in the order in which the structure lists them.", "Every value leaves out spin–orbit coupling, which in r²SCAN+rVV10 hardly changes the host's gap.", "The host was relaxed with its symmetry kept. On a coarser k-mesh that both codes took, VASP's gap with the supercell's PAW files differs from our DFT code's in HSE06 by −0.006 eV (−0.4%), and in DD-RSH-CAM by +0.026 eV (+1.8%).", "DD-RSH-CAM's share of exact exchange comes from the electronic permittivity in r²SCAN, and wasn't made self-consistent. Fitted to the screening in the random-phase approximation on r²SCAN's bands, its inverse range is 1.24 Å⁻¹.", "The search can still miss a lower structure. In 91 settled defects of a random sample, twelve further random starting structures at each charge that they held lowered the least energy at some Fermi level by over 0.1 eV in 11, in r²SCAN's first supercell. The median of those falls was 0.4 eV (17% of the gap), and the largest 1.9 eV. Counting unstable charges too, 27 of 424 states fell by over 0.1 eV. This record's values include no such further random structures.", "To scale any error here, 0.1 eV is 6.9% of this crystal's gap in HSE06. The tests and other runs of ours that the methods' notes cite mostly used earlier builds of the programs."], "on r²SCAN+rVV10": ["Aligned by the mean electrostatic potential, HSE06's valence-band top lies 0.16 eV below r²SCAN+rVV10's, and its conduction-band bottom 0.19 eV above r²SCAN+rVV10's, whose gap is 1.10 eV with the supercell's settings. Unless it is said below, a deep level stays put while those edges move, so its depth changes by that edge's shift.", "With r²SCAN+rVV10, VASP also relaxed the states that are stable or nearly so in a larger supercell, of 144 atoms whose images lie 15.6 Å apart, and corrected them likewise. That changed their energies by −0.04 eV at 0, 0.00 eV at −1 and +0.04 eV at −2. In that cell they and the perfect crystal were last relaxed with four k-points in place of one, which by itself changed their energies by up to 0.03 eV, except that a state with a trapped or a widely spread carrier kept one, and takes that change from a state without it. The results include those changes, while the structures and the relaxation that follows a capture are the first cell's. Any other charge takes the change of the nearest one that was repeated. Counting from the valence-band top, the first cell alone gave (0/−2) at 1.13 eV.", "The level (0/−2) takes more than one electron at once (negative U), and there the charge −1 lies 0.41 eV higher.", "At a charge of 0, it has 1 S at 2.26 Å and 2 Se at 2.37 Å, where Ge had 1 S at 2.43 Å and 2 Se at 2.56 Å, and lies 0.8 Å off the site. At a charge of −2, it has 1 S at 2.52 Å, 2 Se at 2.56 to 2.77 Å and 2 Ge at 2.66 to 2.86 Å, where Ge had 1 S at 2.43 Å and 2 Se at 2.56 Å, and lies 0.4 Å off the site.", "These energies put the crystal 31 meV per atom above its competing phases of other formulas, so it is taken as level with them, which narrows the chemical potentials' range or fixes them.", "The following capture's numbers are only for information, and aren't settled, since a carrier has a wide orbital, which so small a cell confines. At a charge of −2 the defect can capture a hole from the valence-band top, which frees 0.77 eV. The atoms then move, by 7.6 amu^½ Å in mass-weighted distance. Any error in HSE06's gap passes into these energies. This capture is at the level (−1/−2), 0.77 eV above the valence-band top and 0.69 eV below the conduction-band bottom. That isn't among the levels above, since the state at a charge of −1 misses being stable by 0.41 eV where it comes nearest. In that state, with one unpaired electron and 42% of the atoms' spin on one Zn and one Ge, it has 1 S at 2.39 Å and 2 Se at 2.52 to 2.57 Å, where Ge had 1 S at 2.43 Å and 2 Se at 2.56 Å.", "The chemical potentials rest on energies at 0 K in r²SCAN+rVV10, by our DFT code, of the elements, the host and any competing phases, each relaxed within its symmetry and searched for lower magnetic states in small cells. Those phases were picked from lists of known and predicted crystals by earlier calculations and learned potentials' estimates, so one may have been missed. Unmeasured cells that seem to be only the host with a little of the guest weren't counted."], "on HSE06": ["Our DFT code then relaxed the perfect cell and three of the defect's structures in HSE06, on the same lattice but without dispersion forces. The perfect cell's atoms moved by up to 0.02 Å, which gained 0.02 eV, and the defect's structures were given the same moves beforehand. The valence-band top and the gap of 1.47 eV are HSE06's by our DFT code for the crystal's own cell, whose atoms were relaxed likewise, but on a k-mesh and with its symmetry kept. That widened the gap by 0.01 eV.", "At each structure's end our DFT code searched for a lower electronic state, with the net spin free. The atoms were held in that search, so it can miss a state that is lower only once they have moved. For the states that count it found none more than 0.03 eV lower.", "With r²SCAN+rVV10, VASP also relaxed the states that are stable or nearly so in a larger supercell, of 144 atoms whose images lie 15.6 Å apart, and corrected them likewise. That changed their energies by −0.04 eV at 0, 0.00 eV at −1 and +0.04 eV at −2. In that cell they and the perfect crystal were last relaxed with four k-points in place of one, which by itself changed their energies by up to 0.03 eV, except that a state with a trapped or a widely spread carrier kept one, and takes that change from a state without it. HSE06 wasn't run in that cell, and its energies at those charges are given the same changes. Any other charge takes the change of the nearest one that was repeated.", "As the Fermi level rises through the gap, the defect's charge goes from 0 to −2. (0/−2) lies 1.29 eV above the valence-band top and 0.17 eV below the conduction-band bottom. It takes more than one electron at once (negative U), and there the charge −1 lies 0.24 eV higher. No positive state was found to be stable in the gap.", "Counting from the valence-band top, the study from r²SCAN+rVV10's energies, in HSE06's gap of 1.46 eV on r²SCAN's structure, has (0/−2) at 1.17 eV.", "At a charge of 0, it has 1 S at 2.27 Å and 2 Se at 2.39 Å, where Ge had 1 S at 2.43 Å and 2 Se at 2.56 Å, and lies 0.8 Å off the site. At a charge of −2, it has 1 S at 2.53 Å, 2 Se at 2.57 to 2.76 Å and 2 Ge at 2.67 to 2.91 Å, where Ge had 1 S at 2.43 Å and 2 Se at 2.56 Å, and lies 0.4 Å off the site.", "The defect's own relaxation in HSE06 gained 0.03 eV at 0, 0.02 eV at −1 and 0.03 eV at −2.", "The following capture's numbers are only for information, and aren't settled, since one of its two states isn't counted as stable. At a charge of −2 the defect can capture a hole from the valence-band top, which frees 1.05 eV. The atoms then move, by 7.4 amu^½ Å in mass-weighted distance, and give 0.47 eV to phonons, so the emission peaks at 0.58 eV. Of that relaxation, 0.03 eV is the correction for the cell's size, mostly for the ions' polarisation beyond it. The motion and its forces are only those within the cell. By the forces that set off that motion, the phonons' mean energy is 15 meV, and so the Huang–Rhys factor is 31. That makes the band 0.20 eV wide at half its height in the cold, and 0.37 eV at 300 K. The two states' parabolas cross 0.18 eV up, which is the classical barrier to capture without light. Any error in HSE06's gap passes into these energies. This capture is at the level (−1/−2), 1.05 eV above the valence-band top and 0.41 eV below the conduction-band bottom. That isn't among the levels above, since the state at a charge of −1 misses being stable by 0.24 eV where it comes nearest. In that state, with one unpaired electron and 41% of the atoms' spin on one Zn and one Ge, it has 1 S at 2.41 Å and 2 Se at 2.53 to 2.58 Å, where Ge had 1 S at 2.43 Å and 2 Se at 2.56 Å."], "on DD-RSH-CAM": ["Our DFT code then relaxed the perfect cell and three of the defect's structures in DD-RSH-CAM, on the same lattice but without dispersion forces. The perfect cell's atoms moved by up to 0.02 Å, which gained 0.01 eV, and the defect's structures were given the same moves beforehand. The valence-band top and the gap of 1.41 eV are DD-RSH-CAM's by our DFT code for the crystal's own cell, whose atoms were relaxed likewise, but on a k-mesh and with its symmetry kept. That hardly changed the gap. DD-RSH-CAM's share of exact exchange falls from 100% at short range to 8% at long range, which is the inverse of the crystal's electronic permittivity, and is half way between at 0.4 Å.", "At each structure's end our DFT code searched for a lower electronic state, with the net spin free. The atoms were held in that search, so it can miss a state that is lower only once they have moved. For the states that count it found none more than 0.03 eV lower.", "With r²SCAN+rVV10, VASP also relaxed the states that are stable or nearly so in a larger supercell, of 144 atoms whose images lie 15.6 Å apart, and corrected them likewise. That changed their energies by −0.04 eV at 0, 0.00 eV at −1 and +0.04 eV at −2. In that cell they and the perfect crystal were last relaxed with four k-points in place of one, which by itself changed their energies by up to 0.03 eV, except that a state with a trapped or a widely spread carrier kept one, and takes that change from a state without it. DD-RSH-CAM wasn't run in that cell, and its energies at those charges are given the same changes. Any other charge takes the change of the nearest one that was repeated.", "As the Fermi level rises through the gap, the defect's charge goes from 0 to −2. (0/−2) lies 1.24 eV above the valence-band top and 0.17 eV below the conduction-band bottom. It takes more than one electron at once (negative U), and there the charge −1 lies 0.18 eV higher. No positive state was found to be stable in the gap.", "Counting from the valence-band top, the study from r²SCAN+rVV10's energies, in HSE06's gap of 1.5 eV, has (0/−2) at 1.17 eV. That puts (0/−2) 0.28 eV below HSE06's conduction-band bottom.", "At a charge of 0, it has 1 S at 2.30 Å and 2 Se at 2.42 Å, where Ge had 1 S at 2.43 Å and 2 Se at 2.56 Å, and lies 0.8 Å off the site. At a charge of −2, it has 1 S at 2.54 Å, 2 Se at 2.58 to 2.78 Å and 2 Ge at 2.71 to 2.93 Å, where Ge had 1 S at 2.43 Å and 2 Se at 2.56 Å, and lies 0.4 Å off the site.", "The defect's own relaxation in DD-RSH-CAM gained 0.04 eV at 0, 0.03 eV at −1 and 0.04 eV at −2.", "The following capture's numbers are only for information, and aren't settled, since one of its two states isn't counted as stable. At a charge of −2 the defect can capture a hole from the valence-band top, which frees 1.06 eV. The atoms then move, by 7.2 amu^½ Å in mass-weighted distance, and give 0.44 eV to phonons, so the emission peaks at 0.62 eV. Of that relaxation, 0.03 eV is the correction for the cell's size, mostly for the ions' polarisation beyond it. The motion and its forces are only those within the cell. By the forces that set off that motion, the phonons' mean energy is 15 meV, and so the Huang–Rhys factor is 29. That makes the band 0.19 eV wide at half its height in the cold, and 0.36 eV at 300 K. The two states' parabolas cross 0.22 eV up, which is the classical barrier to capture without light. Any error in DD-RSH-CAM's gap passes into these energies. This capture is at the level (−1/−2), 1.06 eV above the valence-band top and 0.35 eV below the conduction-band bottom. That isn't among the levels above, since the state at a charge of −1 misses being stable by 0.18 eV where it comes nearest. In that state, with one unpaired electron and 39% of the atoms' spin on one Zn and one Ge, it has 1 S at 2.43 Å and 2 Se at 2.55 to 2.61 Å, where Ge had 1 S at 2.43 Å and 2 Se at 2.56 Å."]}, "run_times": ["HSE06 single point, with a search for lower states, in our DFT code, 2 runs (64 atoms): 350 to 371 s each on 8 vCPUs (Intel Xeon).", "HSE06 relaxation, with a search for lower states, in our DFT code, 4 runs (64 atoms): 213 to 925 s each on 8 vCPUs (AMD EPYC, Intel Xeon).", "HSE06 band edges of the host in our DFT code (16 atoms): 18 s on 16 vCPUs (AMD EPYC).", "HSE06 relaxation of the host's own cell in our DFT code (16 atoms): 236 s on 8 vCPUs (Intel Xeon).", "HSE06 band edges of the host in our DFT code (16 atoms): 35 s on 8 vCPUs (AMD EPYC).", "DD-RSH-CAM single point, with a search for lower states, in our DFT code, 2 runs (64 atoms): 487 to 645 s each on 8 vCPUs (Intel Xeon).", "DD-RSH-CAM relaxation, with a search for lower states, in our DFT code, 4 runs (64 atoms): 462 to 1,575 s each on 8 vCPUs (Intel Xeon).", "DD-RSH-CAM band edges of the host in our DFT code (16 atoms): 32 s on 16 vCPUs (AMD EPYC).", "DD-RSH-CAM relaxation of the host's own cell in our DFT code (16 atoms): 495 s on 8 vCPUs (Intel Xeon).", "DD-RSH-CAM band edges of the host in our DFT code (16 atoms): 177 s on 8 vCPUs (Intel Xeon).", "HSE06 single point of a reference in our DFT code, 2 runs (2 atoms): 15 to 16 s each on 8 vCPUs (AMD EPYC).", "r²SCAN+rVV10 single point, with a search for lower states, in our DFT code, 3 runs (64 atoms): 65 to 228 s each on 8 vCPUs (AMD EPYC, Intel Xeon).", "r²SCAN+rVV10 single point of a reference in our DFT code, 2 runs (2 atoms): 3 to 4 s each on 8 vCPUs (AMD EPYC)."]}